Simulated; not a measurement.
{"material": "NbIr₃ on O-terminated diamond(001)", "family": "contacts to diamond", "design": {"semiconductor": "diamond", "face": "(001)", "contact": "NbIr3", "termination": "O"}, "name": "NbIr₃ on O-terminated diamond(001)", "semiconductor": "diamond", "semiconductor_face": "(001)", "contact": "NbIr3", "contact_structure": "relaxed from COD 1538111", "contact_space_group": "Pm-3m", "spin": "none, so any magnetic order is left out", "terminating_element": "O", "segregated_element": null, "method": "Periodic cells of alternating semiconductor and contact, each with two interfaces and its own orientation of the contact, which takes the strain. The learned potential PET-MAD chose each cell's endings and arrangement. Our DFT code then relaxed all but the semiconductor's middle in r²SCAN (PAW, 480 eV). A barrier joins r²SCAN's Fermi level to the bulk's HSE06 band edges through the electrostatic potential in that middle, with spin–orbit coupling in the valence edge. It and the interface energy are means of the cell's two interfaces. The interface energy is against the bulk semiconductor and the strained contact, whose strain energy is the learned potential's, at the chemical potentials given, which are in the middle of any range that is left free, and against the pure element for any added atoms. That with no reservoir has each cell at the potentials that favour it least, of those that the two crystals allow. A relaxation has settled once its forces are under 0.12 eV/Å and the next step promises under 0.03 eV, or once they are under 0.35 eV/Å and two steps have gained under 0.03 eV.", "check_against_measurements": {"summary": "This method failed its comparison with measurements on such contacts. Against published hole barriers of 38 contacts on bare or terminated diamond, it was 0.62 eV off (root mean square), and 0.31 eV too high on average. The difference between two contacts or terminations was 0.66 eV off, which ties with the 0.67 eV of predicting none. Compounds and interface energies are unchecked. That comparison came before terminated faces were made to keep their order, and a rerun of most of those cases was no better. The calculated gap is 5.30 eV, against a measured 5.47 (as quoted by Baumann and Nemanich, Journal of Applied Physics 83, 2072, 1998). So these values are this method's, and aren't known to be a real contact's.", "properties": {}}, "notes": ["with one cell, the barrier is that of the arrangement found, and another search could give a different one", "the interface energy includes the added atoms' binding, against their own gas or crystal, so it can be negative", "every interface is clean and at 0 K; the search lets the outer 3 to 4 Å of each crystal mix, which for a reactive metal can take up most or all of the contact, as that may be only 11 Å thick", "the search is short and can miss the lowest arrangement, and the barriers have no image lowering or band bending", "the k-mesh is shifted to leave out the zone's centre, so states at a band's very edge aren't sampled; a negative barrier means that the Fermi level lies in the band, and its size is rough", "VASP supplied the band edges' small steps from the k-mesh to the true extrema, and the spin–orbit shift", "each face has one terminating atom for each of its outer atoms, and the search favoured arrangements that keep that layer on it under the contact"], "electron_barrier_eV": 3.32, "hole_barrier_eV": 1.97, "hse06_band_gap_eV": 5.3, "interface_energy_J_per_m2": -0.39, "interface_energy_with_no_reservoir_J_per_m2": 0.07, "values_are": "means over the cells", "cells_without_a_result": 0, "barrier_standard_error_eV": 0.52, "barrier_standard_error_is": "from the 0.52 eV by which such a contact's cells usually scatter", "chemical_potentials_against_the_elements_eV": {"C": 0.0, "Nb": -1.35, "Ir": -0.45}, "cells": [{"contact_face": "(100)", "contact_strains_percent": [2.1, 2.1], "area_angstrom2": 31.7, "formula": "C95Ir20Nb8O10", "electron_barrier_eV": 3.32, "hole_barrier_eV": 1.97, "interface_energy_J_per_m2": -0.39, "k_mesh": [6, 6, 1], "largest_force_eV_per_angstrom": 0.252, "relaxation_settled": true, "thickest_mixed_layer_angstrom": 0.0, "contact_atoms": 28, "contact_atoms_over_3.6_angstrom_from_the_semiconductors": 20, "structure_from_the_learned_potential": {"lattice_angstrom": [[2.518, 5.035, 0.0], [-5.035, 2.518, 0.0], [-1.009, -1.532, 33.175]], "species": ["Ir", "Ir", "Ir", "Ir", "Ir", "Nb", "Nb", "Ir", "O", "O", "O", "O", "O", "C", "C", "C", "C", "C", "C", "C", "C", "C", "C", "C", "C", "C", "C", "C", "C", "C", "C", "C", "C", "C", "C", "C", "C", "C", "C", "C", "C", "C", "C", "C", "C", "C", "C", "C", "C", "C", "C", "C", "C", "C", "C", "C", "C", "C", "C", "C", "C", "C", "C", "C", "C", "C", "C", "C", "C", "C", "C", "C", "C", "C", "C", "C", "C", "C", "C", "C", "C", "C", "C", "C", "C", "C", "C", "C", "C", "C", "C", "C", "C", "C", "C", "C", "C", "C", "C", "C", "C", "C", "C", "C", "C", "C", "C", "C", "O", "O", "O", "O", "O", "Nb", "Ir", "Ir", "Nb", "Ir", "Ir", "Ir", "Ir", "Nb", "Nb", "Ir", "Ir", "Ir", "Ir", "Ir", "Ir", "Nb", "Nb", "Ir", "Ir"], "cartesian_positions_angstrom": [[-0.803, 3.413, -11.758], [-3.319, 4.688, -11.727], [-2.112, 7.109, -11.78], [0.384, 5.822, -11.779], [-0.245, 1.488, -10.074], [-2.754, 2.727, -10.019], [1.154, 3.983, -9.74], [-1.756, 4.978, -9.456], [2.216, 5.109, -8.43], [-0.063, 4.9, -8.32], [-3.183, 2.395, -8.136], [1.086, 2.537, -7.864], [-1.092, 2.532, -7.793], [-2.621, 5.037, -7.282], [-2.364, 2.49, -7.117], [2.011, 5.058, -7.075], [0.362, 5.018, -7.003], [-0.005, 2.526, -6.971], [-2.56, 6.285, -6.318], [-2.513, 3.79, -6.3], [-2.464, 1.254, -6.208], [-0.042, 1.245, -6.191], [0.034, 3.787, -6.147], [-1.265, 6.295, -5.408], [-3.776, 3.743, -5.367], [-1.267, 3.812, -5.348], [-1.257, 1.282, -5.271], [1.275, 3.743, -5.298], [-3.774, 2.504, -4.477], [-1.272, 5.046, -4.466], [-3.769, 5.023, -4.443], [-1.266, 2.536, -4.43], [1.27, 5.029, -4.423], [0.0, 5.036, -3.561], [-2.518, 2.518, -3.561], [-2.518, 5.036, -3.561], [0.0, 0.0, -3.561], [0.0, 2.518, -3.561], [0.0, 6.294, -2.67], [-2.518, 3.777, -2.67], [-2.518, 6.294, -2.67], [0.0, 1.259, -2.67], [0.0, 3.777, -2.67], [1.259, 3.777, -1.78], [-1.259, 1.259, -1.78], [-1.259, 3.777, -1.78], [-1.259, 6.294, -1.78], [-3.777, 3.777, -1.78], [1.259, 5.036, -0.89], [-1.259, 2.518, -0.89], [-1.259, 5.036, -0.89], [-3.777, 2.518, -0.89], [1.259, 2.518, -0.89], [-2.518, 5.036, 0.0], [0.0, 0.0, 0.0], [0.0, 2.518, 0.0], [0.0, 5.036, 0.0], [-2.518, 2.518, 0.0], [-2.518, 6.294, 0.89], [0.0, 1.259, 0.89], [0.0, 3.777, 0.89], [-2.518, 1.259, 0.89], [-2.518, 3.777, 0.89], [-1.259, 3.777, 1.78], [-1.259, 6.294, 1.78], [-3.777, 3.777, 1.78], [1.259, 3.777, 1.78], [-1.259, 1.259, 1.78], [-1.259, 5.036, 2.67], [-3.777, 2.518, 2.67], [1.259, 2.518, 2.67], [1.259, 5.036, 2.67], [-1.259, 2.518, 2.67], [0.0, 2.518, 3.561], [0.0, 5.036, 3.561], [-2.518, 2.518, 3.561], [-2.518, 5.036, 3.561], [0.0, 0.0, 3.561], [0.001, 1.258, 4.444], [0.001, 6.293, 4.448], [-0.002, 3.778, 4.448], [-2.521, 6.294, 4.45], [-2.514, 3.776, 4.447], [-3.773, 3.777, 5.332], [-1.261, 1.26, 5.329], [-1.268, 6.284, 5.343], [-1.252, 3.78, 5.342], [1.259, 3.781, 5.341], [-3.792, 2.519, 6.2], [-1.247, 2.521, 6.206], [-3.749, 5.032, 6.229], [1.241, 5.048, 6.228], [-1.266, 5.035, 6.27], [-2.519, 2.52, 7.047], [2.468, 5.063, 7.086], [0.06, 2.498, 7.086], [-0.021, 5.047, 7.174], [-2.501, 5.022, 7.186], [-2.528, 1.336, 8.001], [-0.003, 1.262, 8.009], [-2.521, 6.366, 8.014], [0.0, 3.731, 8.039], [-2.506, 3.696, 8.052], [-1.268, 6.726, 8.824], [-1.258, 1.652, 8.831], [1.262, 3.767, 8.836], [-3.79, 3.344, 8.864], [-1.244, 3.32, 8.865], [-1.256, 6.209, 10.058], [1.299, 3.586, 10.061], [-1.233, 1.283, 10.161], [-3.82, 3.751, 10.193], [-1.138, 3.7, 10.193], [-0.041, 2.386, 11.43], [-2.492, 3.689, 11.817], [1.301, 4.981, 11.918], [-1.219, 6.275, 11.952], [-0.61, 4.283, 13.643], [-3.162, 5.601, 13.66], [-1.781, 1.858, 13.676], [-4.35, 3.158, 13.688], [0.047, 2.479, 15.696], [-1.235, 6.227, 15.558], [1.289, 4.982, 15.609], [-2.478, 3.714, 15.631], [-0.593, 4.374, 17.554], [-4.37, 3.073, 17.547], [-3.095, 5.628, 17.55], [-1.866, 1.824, 17.551], [0.023, 2.453, 19.394], [-1.191, 6.261, 19.494], [1.31, 4.977, 19.507], [-2.485, 3.738, 19.475]]}, "structure_relaxed_in_r2scan": {"lattice_angstrom": [[2.518, 5.035, 0.0], [-5.035, 2.518, 0.0], [-0.916, -1.512, 33.035]], "species": ["Ir", "Ir", "Ir", "Ir", "Ir", "Nb", "Nb", "Ir", "O", "O", "O", "O", "O", "C", "C", "C", "C", "C", "C", "C", "C", "C", "C", "C", "C", "C", "C", "C", "C", "C", "C", "C", "C", "C", "C", "C", "C", "C", "C", "C", "C", "C", "C", "C", "C", "C", "C", "C", "C", "C", "C", "C", "C", "C", "C", "C", "C", "C", "C", "C", "C", "C", "C", "C", "C", "C", "C", "C", "C", "C", "C", "C", "C", "C", "C", "C", "C", "C", "C", "C", "C", "C", "C", "C", "C", "C", "C", "C", "C", "C", "C", "C", "C", "C", "C", "C", "C", "C", "C", "C", "C", "C", "C", "C", "C", "C", "C", "C", "O", "O", "O", "O", "O", "Nb", "Ir", "Ir", "Nb", "Ir", "Ir", "Ir", "Ir", "Nb", "Nb", "Ir", "Ir", "Ir", "Ir", "Ir", "Ir", "Nb", "Nb", "Ir", "Ir"], "cartesian_positions_angstrom": [[-0.889, 3.412, -11.69], [-3.388, 4.717, -11.677], [-2.225, 7.124, -11.792], [0.303, 5.831, -11.76], [-0.316, 1.484, -10.044], [-2.865, 2.721, -10.054], [1.112, 3.987, -9.77], [-1.781, 4.965, -9.426], [2.204, 5.096, -8.446], [-0.07, 4.899, -8.307], [-3.186, 2.4, -8.139], [1.075, 2.544, -7.849], [-1.098, 2.549, -7.799], [-2.633, 5.041, -7.27], [-2.364, 2.494, -7.124], [2.012, 5.063, -7.093], [0.364, 5.019, -7.008], [-0.009, 2.533, -6.976], [-2.569, 6.286, -6.323], [-2.507, 3.796, -6.308], [-2.469, 1.258, -6.22], [-0.046, 1.245, -6.201], [0.038, 3.789, -6.15], [-1.272, 6.301, -5.414], [-3.772, 3.744, -5.377], [-1.265, 3.814, -5.353], [-1.262, 1.28, -5.275], [1.276, 3.741, -5.293], [-3.772, 2.508, -4.48], [-1.27, 5.051, -4.473], [-3.77, 5.01, -4.448], [-1.266, 2.54, -4.435], [1.267, 5.03, -4.424], [0.0, 5.036, -3.561], [-2.518, 2.518, -3.561], [-2.518, 5.036, -3.561], [0.0, 0.0, -3.561], [0.0, 2.518, -3.561], [0.0, 6.294, -2.67], [-2.518, 3.777, -2.67], [-2.518, 6.294, -2.67], [0.0, 1.259, -2.67], [0.0, 3.777, -2.67], [1.259, 3.777, -1.78], [-1.259, 1.259, -1.78], [-1.259, 3.777, -1.78], [-1.259, 6.294, -1.78], [-3.777, 3.777, -1.78], [1.259, 5.036, -0.89], [-1.259, 2.518, -0.89], [-1.259, 5.036, -0.89], [-3.777, 2.518, -0.89], [1.259, 2.518, -0.89], [-2.518, 5.036, 0.0], [0.0, 0.0, 0.0], [0.0, 2.518, 0.0], [0.0, 5.036, 0.0], [-2.518, 2.518, 0.0], [-2.518, 6.294, 0.89], [0.0, 1.259, 0.89], [0.0, 3.777, 0.89], [-2.518, 1.259, 0.89], [-2.518, 3.777, 0.89], [-1.259, 3.777, 1.78], [-1.259, 6.294, 1.78], [-3.777, 3.777, 1.78], [1.259, 3.777, 1.78], [-1.259, 1.259, 1.78], [-1.259, 5.036, 2.67], [-3.777, 2.518, 2.67], [1.259, 2.518, 2.67], [1.259, 5.036, 2.67], [-1.259, 2.518, 2.67], [0.0, 2.518, 3.561], [0.0, 5.036, 3.561], [-2.518, 2.518, 3.561], [-2.518, 5.036, 3.561], [0.0, 0.0, 3.561], [-0.001, 1.258, 4.452], [-0.002, 6.291, 4.451], [-0.0, 3.777, 4.456], [-2.524, 6.293, 4.458], [-2.511, 3.779, 4.455], [-3.77, 3.78, 5.338], [-1.266, 1.256, 5.339], [-1.266, 6.29, 5.347], [-1.249, 3.776, 5.353], [1.254, 3.781, 5.349], [-3.789, 2.522, 6.211], [-1.248, 2.51, 6.217], [-3.754, 5.036, 6.24], [1.234, 5.038, 6.242], [-1.262, 5.033, 6.27], [-2.518, 2.52, 7.062], [2.47, 5.053, 7.095], [0.049, 2.502, 7.099], [-0.021, 5.043, 7.177], [-2.503, 5.02, 7.184], [-2.529, 1.328, 8.017], [-0.004, 1.256, 8.015], [-2.522, 6.354, 8.029], [0.002, 3.721, 8.042], [-2.516, 3.697, 8.049], [-1.266, 6.715, 8.847], [-1.265, 1.647, 8.853], [1.262, 3.761, 8.85], [-3.793, 3.359, 8.869], [-1.248, 3.331, 8.864], [-1.264, 6.236, 10.085], [1.296, 3.633, 10.096], [-1.255, 1.335, 10.19], [-3.845, 3.755, 10.176], [-1.127, 3.729, 10.168], [-0.009, 2.45, 11.487], [-2.472, 3.723, 11.751], [1.301, 5.025, 11.835], [-1.196, 6.292, 11.987], [-0.589, 4.298, 13.578], [-3.158, 5.645, 13.595], [-1.764, 1.877, 13.645], [-4.345, 3.203, 13.616], [0.064, 2.509, 15.634], [-1.221, 6.257, 15.508], [1.302, 5.01, 15.558], [-2.476, 3.739, 15.556], [-0.581, 4.404, 17.469], [-4.37, 3.096, 17.458], [-3.078, 5.64, 17.47], [-1.851, 1.867, 17.459], [0.015, 2.457, 19.314], [-1.177, 6.286, 19.401], [1.32, 5.01, 19.387], [-2.464, 3.767, 19.376]]}}], "notes_on_the_results": {"notes": ["the search could add or remove atoms at the chemical potentials given, as if from a reservoir, and the interface energy includes what that gained; had the two crystals been their only source, with pure elements left over, the same cells would give 0.07 J/m², or less if those elements reacted in turn"]}, "run_times": ["structure search with the learned potential PET-MAD (133 atoms): 1,155 s on 16 vCPUs (AMD EPYC).", "r²SCAN relaxation in our DFT code (133 atoms): 445 s on 16 vCPUs (Intel Xeon).", "r²SCAN single point in our DFT code (133 atoms): 973 s on 16 vCPUs (Intel Xeon)."]}